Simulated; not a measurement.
{"formula": "Cs4Mn3Cl10", "space_group": "I4/mmm", "property": "electric field gradients and quadrupole couplings", "method": {"name": "r²SCAN+U+rVV10 (U = 1.7 eV on Mn)", "program": "dft", "known_error": "In our tests on 74 crystals, none a known magnet or with a U, 83 quadrupole couplings lay typically 10% from the measured ones, but small ones can be far off, and in four salts with nearly degenerate d orbitals Fe's Mössbauer splittings were mostly 1.6 to 3 times too large."}, "notes": ["The gradients are for atoms at rest. Vzz is the tensor's principal value of largest size. A coupling is the size of eQVzz/h, for the isotope's tabulated quadrupole moment Q (Stone, IAEA, INDC(NDS)-0833, 2021). A site's number counts its element's sites in the structure's order.", "The gradients are those of the magnetic state, whose order, uneven filling of the orbitals or slight distortion can give a site a gradient or an asymmetry that the structure's symmetry forbids. Where it makes a site's atoms differ, the largest is given. An NQR line leaves out the hyperfine field of that order, which would split it.", "The remaining notes are on the crystal's structure and ground state.", "In our tests on five chlorides and bromides, the gap in r²SCAN with a U was up to 1.5 eV too narrow.", "r²SCAN+U+rVV10 can choose the wrong magnetic order, or give one to a crystal that really has none."], "values": {"sites": {"Cs1": {"Vzz_1e21_V_per_m2": -0.69, "asymmetry": 0.0, "isotope": "133Cs", "quadrupole_coupling_size_MHz": 0.057, "highest_NQR_line_MHz": 0.012}, "Cs2": {"Vzz_1e21_V_per_m2": 0.4, "asymmetry": 0.0, "isotope": "133Cs", "quadrupole_coupling_size_MHz": 0.033, "highest_NQR_line_MHz": 0.007}, "Mn1": {"Vzz_1e21_V_per_m2": -0.2, "asymmetry": 0.0, "isotope": "55Mn", "quadrupole_coupling_size_MHz": 1.6, "highest_NQR_line_MHz": 0.481}, "Mn2": {"Vzz_1e21_V_per_m2": -1.05, "asymmetry": 0.0, "isotope": "55Mn", "quadrupole_coupling_size_MHz": 8.34, "highest_NQR_line_MHz": 2.5}, "Cl1": {"Vzz_1e21_V_per_m2": 10.4, "asymmetry": 0.02, "Vzz_axis": "at right angles to c (towards a neighbouring Mn)", "isotope": "35Cl", "quadrupole_coupling_size_MHz": 20.5, "highest_NQR_line_MHz": 10.3}, "Cl2": {"Vzz_1e21_V_per_m2": 10.4, "asymmetry": 0.0, "Vzz_axis": "along c (towards a neighbouring Mn)", "isotope": "35Cl", "quadrupole_coupling_size_MHz": 20.6, "highest_NQR_line_MHz": 10.3}, "Cl3": {"Vzz_1e21_V_per_m2": 5.75, "asymmetry": 0.0, "Vzz_axis": "along c (towards a neighbouring Mn)", "isotope": "35Cl", "quadrupole_coupling_size_MHz": 11.4, "highest_NQR_line_MHz": 5.68}, "Cl4": {"Vzz_1e21_V_per_m2": 9.97, "asymmetry": 0.04, "Vzz_axis": "at right angles to c (towards a neighbouring Mn)", "isotope": "35Cl", "quadrupole_coupling_size_MHz": 19.7, "highest_NQR_line_MHz": 9.85}}}, "structure": {"cell": {"a": 5.099, "c": 37.121}, "sites": [["Cs", "4e", 0, 0, 0.2987], ["Cs", "4e", 0, 0, 0.4322], ["Mn", "2a", 0, 0, 0], ["Mn", "4e", 0, 0, 0.1381], ["Cl", "4c", 0, 0.5, 0], ["Cl", "4e", 0, 0, 0.0686], ["Cl", "4e", 0, 0, 0.2056], ["Cl", "8g", 0, 0.5, 0.1363]], "relaxed_in": "r²SCAN+U+rVV10 (U = 1.7 eV on Mn)", "starting_structure": "a calculated one from the Alexandria database"}, "ground_state": {"method": "r²SCAN+U+rVV10", "program": "dft", "energy_above_hull_meV_per_atom": 2, "magnetic_order": "antiferromagnetic"}, "notes_on_the_results": {"notes": ["By Löwdin's projections, Cl1's p orbital along the axis of Vzz holds 1.80 electrons, and the two across it 1.88 each on average; Cl2's p orbital along the axis of Vzz holds 1.80 electrons, and the two across it 1.88 each on average; Cl4's p orbital along the axis of Vzz holds 1.80 electrons, and the two across it 1.88 each on average. These counts move charge from anions to cations, so they compare only between sites with like neighbours, and to about 0.03 electron. In our tests an imbalance of under 0.2 electron followed the gradient poorly."]}, "run_times": {"this_property": ["r²SCAN+U+rVV10 single point with electric field gradients (34 atoms, 48 k-points, spin-polarised): 66 s on 16 vCPUs (Intel Xeon).", "r²SCAN+U+rVV10 single point (34 atoms, 48 k-points, spin-polarised): 60 s on 16 vCPUs (Intel Xeon).", "Together these used 34 vCPU-minutes."]}}